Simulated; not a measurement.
{"material": "Mg2Ir5AlB2", "space_group": "P4/mbm (127)", "method": "Plane-wave PAW DFT in our DFT code, on a perfect, fully ordered crystal, which may really be disordered, or stable only at another pressure or temperature. The main method, r²SCAN, relaxed it at 0 K within its space group, and searched its primitive cell for a lower electronic or magnetic state. Its Fermi surface is in r²SCAN, PBEsol, LAK (the meta-GGA of Lebeda, Aschebrock and Kümmel), HSE06 and r²SCAN with spin–orbit coupling, all from that structure and any moments, with no further search. Spin–orbit coupling is left out unless it's named. The interpolated bands were cut into sheets at a row of energies, for a thermal mean at 295 K, and Chambers's formula was summed over the electrons' semiclassical orbits on them, without magnetic breakdown. Except in any section on phonons, the scattering isn't calculated. Every state is assumed to have either the same mean free path λ or the same relaxation time, whose size then cancels from the weak-field Hall coefficient. In r²SCAN, PBEsol, LAK, HSE06 and r²SCAN with spin–orbit coupling the sheets are the program's coarser ones, since the run with the usual ones failed. The Hall tensors for assumed scattering in r²SCAN, PBEsol, LAK, HSE06 and r²SCAN with spin–orbit coupling, at 295 K, and any bands' parts of them, come instead from further runs, in which our own code summed the weak-field limit of Chambers's formula over the sheets' triangles, with no orbits. Those sheets were cut at the usual accuracy, though in LAK without the program's optional refinement.", "definitions": "The Hall tensor R is that of E = (R B) × J, and is negative for electrons. Its mean is a third of its trace. The Hall density is 1/|eR|, from that mean, and counts the carriers only for a single round pocket. ρλ is the resistivity times an equal path, and its mean is that of the mean conductivity. The Hall mobility is the size of the mean R over the mean resistivity, so in an anisotropic metal it mixes directions. It's left out where the anisotropy is extreme, or puts it above the mobility for every choice of axes. The ballistic conductance is per area of the named plane. x lies along a, y in the plane of a and b, and z at right angles to both.", "tests": "Our tests, as shares of a Hall tensor's largest component (or of 0.5e-10 m³/C, if that is more), for assumed scattering: in the main method, finer meshes and sheets moved about 4,000 metals' tensors at 0 K by a median 0.3%, about one in 100 by over 10%, and the worst by 56%. Our own sum over the triangles stands in for the orbits where the usual sheets failed, where ρλ differs over tenfold between directions, or where the tensors at 0 and 295 K lie very far apart. In PBEsol, VASP with BoltzTraP2 repeated 131 cells of up to 8 atoms within a median 2.5% for equal paths and 5% for equal times, though a tenth were over about 20% off, and the worst 73%. The finer settings moved the mean transverse magnetoresistance at 100 T nm by a median 0.3% of itself and up to 20%, where it's over 0.001%. HSE06's k-mesh is twice as coarse as the others', and neither it nor the phonons' meshes were tested.", "lab_check": "Our Hall coefficients missed their lab check, which was fixed beforehand for equal paths. In 15 nonmagnetic compounds at room temperature, two of them silicides and none an aluminide, the main method's differed from the measured ones by a median 59%, with one sign wrong, and 5 of 14 elements' signs were wrong too. For equal times the compounds' differed by 57%, with no sign wrong. With the phonons' own scattering they differed by 39%, with no sign wrong, in the 14 that gave a value. Most of the measurements are of films or were read off figures, and three doubtful ones were left out. Other studies of three of our worst misses, which we looked for only afterwards, differ from those used by up to tenfold and lie nearer to ours, so these figures may overstate our errors up to twofold.", "series": ["Crystals in P4/mbm with 4 B, 2+8 Ir, 4 Mg and 2 X in the primitive cell: Hall coefficients"], "doubts": ["Some of these results are doubtful; see the notes after them."], "with_the_phonons'_scattering": "Its phonons weren't calculated, so its stability is unchecked too.", "Hall_coefficient_at_295_K_for_assumed_scattering_1e-10_m3_C": {"r²SCAN": {"equal_mean_free_paths": {"field along a": 2.91, "field along c": -0.658, "mean": 1.72}, "equal_relaxation_times": {"field along a": 2.11, "field along c": 0.287, "mean": 1.5}}, "PBEsol": {"equal_mean_free_paths": {"field along a": 2.83, "field along c": -0.78, "mean": 1.63}, "equal_relaxation_times": {"field along a": 1.95, "field along c": -0.009, "mean": 1.29}}, "LAK": {"equal_mean_free_paths": {"field along a": 3.19, "field along c": -0.379, "mean": 2.0}, "equal_relaxation_times": {"field along a": 2.25, "field along c": 0.999, "mean": 1.83}}, "HSE06": {"equal_mean_free_paths": {"field along a": 3.58, "field along c": 0.928, "mean": 2.7}, "equal_relaxation_times": {"field along a": 2.9, "field along c": 5.08, "mean": 3.63}}, "r²SCAN with spin–orbit coupling": {"equal_mean_free_paths": {"field along a": 2.57, "field along c": 2.81, "mean": 2.65}, "equal_relaxation_times": {"field along a": 2.01, "field along c": 6.26, "mean": 3.42}}}, "its_mean_for_equal_paths": {"sign": "All 5 methods with a value have it positive, though they share that assumption.", "range_across_methods_1e-10_m3_C": 1.07, "as_percent_of_their_mean_size": 50.0}, "from_that_mean": {"r²SCAN": {"sign": "as of holes", "Hall_density_1e22_per_cm3": 3.62, "Hall_density_per_atom": 0.466, "Hall_mobility_for_each_nm_of_path_cm2_V_s": 1.14}, "PBEsol": {"sign": "as of holes", "Hall_density_1e22_per_cm3": 3.84, "Hall_density_per_atom": 0.494, "Hall_mobility_for_each_nm_of_path_cm2_V_s": 1.09}, "LAK": {"sign": "as of holes", "Hall_density_1e22_per_cm3": 3.12, "Hall_density_per_atom": 0.401, "Hall_mobility_for_each_nm_of_path_cm2_V_s": 1.29}, "HSE06": {"sign": "as of holes", "Hall_density_1e22_per_cm3": 2.31, "Hall_density_per_atom": 0.297, "Hall_mobility_for_each_nm_of_path_cm2_V_s": 1.55}, "r²SCAN with spin–orbit coupling": {"sign": "as of holes", "Hall_density_1e22_per_cm3": 2.35, "Hall_density_per_atom": 0.303, "Hall_mobility_for_each_nm_of_path_cm2_V_s": 1.47}}, "by_band_in_r²SCAN_for_equal_paths": {"about": "The bands near the Fermi level, upwards in energy, but for those with next to no part. Two that a screw axis sticks together on a face of the zone count as one.", "bands": [{"percent_of_the_conductivity": 0.0, "part_of_the_mean_Hall_coefficient_1e-10_m3_C": 0.031}, {"percent_of_the_conductivity": 15.2, "part_of_the_mean_Hall_coefficient_1e-10_m3_C": 1.98}, {"percent_of_the_conductivity": 26.7, "part_of_the_mean_Hall_coefficient_1e-10_m3_C": -0.327}, {"percent_of_the_conductivity": 35.8, "part_of_the_mean_Hall_coefficient_1e-10_m3_C": -0.037}, {"percent_of_the_conductivity": 22.3, "part_of_the_mean_Hall_coefficient_1e-10_m3_C": 0.079}]}, "magnetoresistance": {"about": "The rise of the resistivity in a field, in % and to no finer than 0.001, for equal paths. It depends only on the field times the path. A mean is over fields and currents along x, y and z. These values have no lab check.", "transverse_mean": {"r²SCAN": {"100 T nm": 4.8, "1000 T nm": 100.0}, "PBEsol": {"100 T nm": 4.8, "1000 T nm": 100.0}, "LAK": {"100 T nm": 5.0, "1000 T nm": 100.0}, "HSE06": {"100 T nm": 4.3, "1000 T nm": 86.0}, "r²SCAN with spin–orbit coupling": {"100 T nm": 5.4, "1000 T nm": 130.0}}, "longitudinal_mean": {"r²SCAN": {"100 T nm": 2.7, "1000 T nm": 52.0}, "PBEsol": {"100 T nm": 2.7, "1000 T nm": 52.0}, "LAK": {"100 T nm": 2.8, "1000 T nm": 49.0}, "HSE06": {"100 T nm": 2.4, "1000 T nm": 42.0}, "r²SCAN with spin–orbit coupling": {"100 T nm": 2.0, "1000 T nm": 42.0}}, "in_r²SCAN_at_100_T_nm": {"field along x": {"current along x": 3.9, "current along y": 7.4, "current along z": 2.1}, "field along y": {"current along x": 7.4, "current along y": 3.9, "current along z": 2.1}, "field along z": {"current along x": 4.9, "current along y": 4.9, "current along z": 0.28}}}, "Fermi_surface": {"r²SCAN": {"rho_lambda_1e-16_ohm_m2": {"along a": 21.5, "along c": 9.53, "mean": 15.1}, "mean_speed_1e5_m_s": 7.1, "ballistic_conductance_1e15_S_m2": {"(001)": 0.645, "(100)": 0.375, "(110)": 0.358, "(101)": 0.628, "(111)": 0.616}}, "PBEsol": {"rho_lambda_1e-16_ohm_m2": {"along a": 21.0, "along c": 9.51, "mean": 15.0}, "mean_speed_1e5_m_s": 6.86, "ballistic_conductance_1e15_S_m2": {"(001)": 0.648, "(100)": 0.383, "(110)": 0.363, "(101)": 0.63, "(111)": 0.62}}, "LAK": {"rho_lambda_1e-16_ohm_m2": {"along a": 22.2, "along c": 9.65, "mean": 15.5}, "mean_speed_1e5_m_s": 7.01, "ballistic_conductance_1e15_S_m2": {"(001)": 0.633, "(100)": 0.36, "(110)": 0.348, "(101)": 0.617, "(111)": 0.606}}, "HSE06": {"rho_lambda_1e-16_ohm_m2": {"along a": 24.2, "along c": 11.2, "mean": 17.4}, "mean_speed_1e5_m_s": 8.05, "ballistic_conductance_1e15_S_m2": {"(001)": 0.559, "(100)": 0.333, "(110)": 0.325, "(101)": 0.544, "(111)": 0.533}}, "r²SCAN with spin–orbit coupling": {"rho_lambda_1e-16_ohm_m2": {"along a": 30.8, "along c": 9.89, "mean": 18.1}, "mean_speed_1e5_m_s": 6.03, "ballistic_conductance_1e15_S_m2": {"(001)": 0.617, "(100)": 0.293, "(110)": 0.284, "(101)": 0.59, "(111)": 0.57}}}, "at_0_K": {"Hall_coefficient_1e-10_m3_C": {"r²SCAN": {"equal_mean_free_paths": {"field along a": 2.84, "field along c": -2.19, "mean": 1.17}, "equal_relaxation_times": {"field along a": 2.08, "field along c": 0.504, "mean": 1.56}}}, "largest_change_of_a_component_with_finer_meshes_and_sheets_in_r²SCAN": {"equal_mean_free_paths": {"1e-10_m3_C": 0.042, "percent_of_the_largest_component": 1.5}, "equal_relaxation_times": {"1e-10_m3_C": 0.054, "percent_of_the_largest_component": 2.6}}}, "copper_calculated_likewise": {"Hall_coefficient_at_295_K_1e-10_m3_C": {"with_the_phonons'_scattering": {"r²SCAN": -0.399, "PBEsol": -0.389, "RPBE": -0.477}, "equal_mean_free_paths": {"r²SCAN": -0.357, "PBEsol": -0.358, "LAK": -0.35, "HSE06": -0.375}, "equal_relaxation_times": {"r²SCAN": -0.452, "PBEsol": -0.453, "LAK": -0.444, "HSE06": -0.472}}, "transverse_magnetoresistance_at_100_T_nm_percent": {"r²SCAN": 0.027, "PBEsol": 0.027, "LAK": 0.027, "HSE06": 0.028}}, "structure_in_r²SCAN": {"conventional_cell": {"lengths_A": [9.3892, 9.3892, 2.9182], "angles_deg": [90.0, 90.0, 90.0]}, "primitive_vectors_A": [[9.3892, 0.0, 0.0], [0.0, 9.3892, 0.0], [0.0, 0.0, 2.9182]], "fractional_sites": [["Mg", 0.1766, 0.6766, 0.0], ["Mg", 0.8234, 0.3234, 0.0], ["Mg", 0.3234, 0.1766, 0.0], ["Mg", 0.6766, 0.8234, 0.0], ["Ir", 0.0, 0.5, 0.5], ["Ir", 0.5, 0.0, 0.5], ["Ir", 0.0713, 0.214, 0.5], ["Ir", 0.9287, 0.786, 0.5], ["Ir", 0.786, 0.0713, 0.5], ["Ir", 0.214, 0.9287, 0.5], ["Ir", 0.4287, 0.714, 0.5], ["Ir", 0.5713, 0.286, 0.5], ["Ir", 0.714, 0.5713, 0.5], ["Ir", 0.286, 0.4287, 0.5], ["Al", 0.0, 0.0, 0.0], ["Al", 0.5, 0.5, 0.0], ["B", 0.3742, 0.8742, 0.0], ["B", 0.6258, 0.1258, 0.0], ["B", 0.1258, 0.3742, 0.0], ["B", 0.8742, 0.6258, 0.0]]}, "notes_on_the_results": {"doubts": ["In HSE06 the program warned of a possible lower state, with a gap or unpaired spins, though true metals can get that warning too. None was searched for.", "For a field along at least one axis, the Hall coefficient's sign depends on the scattering.", "In r²SCAN its ρλ differs 2.3-fold between directions, so a polycrystal's Hall coefficient can lie far from this mean."]}, "run_times": ["r²SCAN relaxation of the crystal, with a search for lower electronic states, in our DFT code (20 atoms): 224 s on 32 vCPUs (Intel Xeon).", "r²SCAN Fermi sheets at 295 K, with their orbits in a magnetic field, in our DFT code, in which at least one calculation stopped for want of memory: 130 s on 16 vCPUs (AMD EPYC 9755).", "r²SCAN Fermi sheets at 295 K, with their orbits in a magnetic field, in our DFT code (20 atoms): 88 s on 16 vCPUs (AMD EPYC).", "r²SCAN Fermi sheets at 0 K, with their orbits in a magnetic field, in our DFT code, 2 runs (20 atoms): 86 to 94 s each on 16 vCPUs (AMD EPYC, Intel Xeon).", "PBEsol Fermi sheets at 295 K, with their orbits in a magnetic field, in our DFT code, in which at least one calculation stopped for want of memory: 226 s on 16 vCPUs (Intel Xeon).", "PBEsol Fermi sheets at 295 K, with their orbits in a magnetic field, in our DFT code (20 atoms): 78 s on 16 vCPUs (AMD EPYC).", "LAK Fermi sheets at 295 K, with their orbits in a magnetic field, in our DFT code, in which at least one calculation stopped for want of memory: 152 s on 16 vCPUs (Intel Xeon).", "LAK Fermi sheets at 295 K, with their orbits in a magnetic field, in our DFT code (20 atoms): 84 s on 16 vCPUs (Intel Xeon).", "HSE06 Fermi sheets at 295 K, with their orbits in a magnetic field, in our DFT code, in which at least one calculation stopped for want of memory: 140 s on 16 vCPUs (AMD EPYC).", "HSE06 Fermi sheets at 295 K, with their orbits in a magnetic field, in our DFT code (20 atoms): 79 s on 16 vCPUs (AMD EPYC).", "r²SCAN with spin–orbit coupling Fermi sheets at 295 K, with their orbits in a magnetic field, in our DFT code, in which at least one calculation stopped for want of memory: 659 s on 16 vCPUs (Intel Xeon).", "r²SCAN with spin–orbit coupling Fermi sheets at 295 K, with their orbits in a magnetic field, in our DFT code (20 atoms): 162 s on 16 vCPUs (Intel Xeon).", "r²SCAN Fermi sheets at 295 K, for the sum over their triangles, in our DFT code (20 atoms): 1,290 s on 16 vCPUs (Intel Xeon).", "PBEsol Fermi sheets at 295 K, for the sum over their triangles, in our DFT code, 2 runs (20 atoms): 66 to 766 s each on 16 vCPUs (AMD EPYC, Intel Xeon).", "LAK Fermi sheets at 295 K, for the sum over their triangles, in our DFT code (20 atoms): 55 s on 16 vCPUs (AMD EPYC).", "HSE06 Fermi sheets at 295 K, for the sum over their triangles, in our DFT code, 2 runs (20 atoms): 198 to 1,446 s each on 16 vCPUs (AMD EPYC).", "r²SCAN with spin–orbit coupling Fermi sheets at 295 K, for the sum over their triangles, in our DFT code (20 atoms): 1,930 s on 16 vCPUs (Intel Xeon)."]}